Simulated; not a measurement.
{"formula": "BaRuZnH6", "space_group": "P312", "property": "refractive index and optical absorption", "method": {"name": "r²SCAN by independent particles, moved to HSE06's gap, without excitons, local fields, phonons or spin–orbit coupling", "program": "dft", "known_error": "In our tests on 54 crystals with direct gaps over 1.2 eV, it missed the refractive index measured below the gap by 3% on average, while Abbe numbers were about a quarter too high, and absorption near the edge was often only half the measured."}, "notes": ["The onsets share the error of HSE06's gap. In our tests on 13 compounds of Ru, Rh or Os without moments, to which it gave under 2.3 eV, HSE06's gap was always wider than the measured one, by 0.35 eV on average.", "Coordinates of k are in the reciprocal axes of the conventional cell.", "The remaining notes are on the crystal's structure and ground state.", "The gap in r²SCAN is typically 20 to 30% too narrow, by our tests."], "caution": "Some of these results are doubtful; see the notes after them.", "values": {"refractive_index_at_long_wavelengths": 2.22, "electronic_permittivity": 4.94, "refractive_index_at_589_nm": 2.36, "refractive_index_at_589_nm_by_polarisation": {"across c": 2.4, "along c": 2.28}, "birefringence_at_long_wavelengths": 0.078, "birefringence_at_589_nm": 0.114, "abbe_number": null, "onset_of_direct_absorption_at_1_per_μm_eV": 2.55, "onset_above_band_gap_eV": 0.49, "onset_of_direct_absorption_at_10_per_μm_eV": 3.56, "direct_absorption_at_589_nm_per_μm": 0, "efficiency_of_an_ideal_solar_cell_0.5_μm_thick_by_direct_absorption_percent": 9.9}, "structure": {"cell": {"a": 4.747, "c": 5.374}, "sites": [["Ba", "1a", 0, 0, 0], ["Ru", "1d", "1/3", "2/3", 0.5], ["Zn", "1f", "2/3", "1/3", 0.5], ["H", "6l", 0.0293, 0.4072, 0.3081]], "relaxed_in": "r²SCAN", "starting_structure": "a calculated one from the Alexandria database"}, "ground_state": {"method": "r²SCAN", "program": "dft", "energy_above_hull_meV_per_atom": 50, "magnetic_order": "none"}, "notes_on_the_results": {"notes": ["Every transition is moved up by 1.03 eV, which makes the least direct gap 2.35 eV, as in HSE06. The band gap in HSE06 is 2.06 eV, and without phonons nothing is absorbed between the two.", "The transition across r²SCAN's least direct gap, at a point near k = (0.33, 0.33, 0.38), is forbidden or nearly so: its Kane energy 2|p|²/m is under 0.01 eV. The first transition at that point whose mean Kane energy is 1 eV or more lies 2.97 eV higher.", "The polarisations' onsets lie close together: their spread, from where one reaches 1 per μm to where all do, is 0.04 eV.", "Up to 9 eV, the mean ε₂, smoothed by 0.1 eV, has peaks of 1.4 at 3.7 eV, 5.8 at 5.6 eV, 5.8 at 6.2 eV and 5.6 at 7.7 eV.", "The mean index rises by 0.2418 from 656 to 486 nm, for an Abbe number of 5.6, which doesn't count, since the crystal absorbs at or near those wavelengths.", "Sunlight (AM1.5G) offers 13.4 mA/cm² above the band gap of 2.06 eV, of which a film 500 nm thick on a mirror, with no reflection at its front, absorbs 6.2 by direct transitions. With only the radiative loss of a perfect absorber with that gap, a film's efficiency would be 9.9%.", "Spin–orbit coupling, which is left out, narrows the band gap by 0.08 eV, and may move the onsets by as much."]}, "run_times": {"this_property": ["HSE06 single point with band energies (9 atoms, 180 k-points, bands at 6 k-points): 30 s on 16 vCPUs (Intel Xeon).", "r²SCAN single point with independent-particle optics (9 atoms, 6×6×6 k-mesh, 57 bands, k·p interpolation between the k-points): 47 s on 4 vCPUs (Intel Xeon).", "r²SCAN single point with independent-particle optics (9 atoms, 6×6×6 k-mesh, 1 k-point for the optics, 22 empty bands): 10 s on 4 vCPUs (Intel Xeon).", "Together these used 12 vCPU-minutes."]}}